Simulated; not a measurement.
{"formula": "Ta5Cr4Ru", "space_group": "P4/mmm", "property": "electric field gradients and quadrupole couplings", "method": {"name": "r²SCAN", "program": "dft", "known_error": "In our tests on 74 crystals, none a known magnet or with a U, 83 quadrupole couplings lay typically 10% from the measured ones, but small ones can be far off, and in four salts with nearly degenerate d orbitals Fe's Mössbauer splittings were mostly 1.6 to 3 times too large."}, "notes": ["Spin–orbit coupling is left out, which can move the gradients at and beside Ta. In our tests it moved some heavy elements' by next to nothing, and Bi's in Bi₂Se₃ by over half.", "The gradients are those of the magnetic state, whose order, uneven filling of the orbitals or slight distortion can give a site a gradient or an asymmetry that the structure's symmetry forbids. An NQR line leaves out the hyperfine field of that order, which would split it.", "The remaining notes are on the crystal's structure and ground state.", "r²SCAN puts the magnetic metals Cr, Fe and Co too low in energy beside many of their compounds, so one that has been made can seem unstable, most of all where that element is among its competing phases.", "r²SCAN can give a metal moments that are too large, or that the real one lacks, and can choose the wrong order."], "caution": "Some of these results are doubtful; see the notes after them.", "structure": {"cell": {"a": 3.095, "c": 15.612}, "sites": [["Ta", "1a", 0, 0, 0], ["Ta", "2g", 0, 0, 0.1998], ["Ta", "2g", 0, 0, 0.3952], ["Cr", "2h", 0.5, 0.5, 0.1002], ["Cr", "2h", 0.5, 0.5, 0.2992], ["Ru", "1d", 0.5, 0.5, 0.5]], "relaxed_in": "r²SCAN", "starting_structure": "a calculated one from the Alexandria database"}, "values": {"sites": null}, "ground_state": {"method": "r²SCAN", "program": "dft", "energy_above_hull_meV_per_atom": 69, "magnetic_order": "antiferromagnetic", "kind_of_order_is_decided_in_this_method": false}, "notes_on_the_results": {"notes": ["The gradients are for atoms at rest. Vzz is the tensor's principal value of largest size, in 10²¹ V/m², and η its asymmetry. C_Q is the size of eQVzz/h, for ⁵³Cr, which has spin 3/2 and Q = −150 mb (Stone, IAEA, INDC(NDS)-0833, 2021). A site's number counts its element's sites in the structure's order. None is given as a value, since a gradient at Cr didn't settle.", "The gradient at Cr1 didn't settle, since its Vzz of about −0.16 changes by 0.05 on a coarser mesh of k-points.", "At Cr2, Vzz = +1.62 along c and η = 0, so ⁵³Cr has C_Q = 5.88 MHz and its NQR line at 2.94 MHz.", "By Löwdin's projections, Cr2's d orbitals hold 5.30 electrons, and dxy + dx²−y² − (dxz + dyz)/2 − dz² is −0.01, with z along the axis of Vzz. These counts move charge from anions to cations, so they compare only between sites with like neighbours, and to about 0.03 electron. A positive imbalance makes Vzz more positive, but uneven p orbitals, which aren't counted, often outweigh it.", "Vzz at other sites: Ta1 −1.11, Ta2 −2.07, Ta3 +0.80, Ru −2.69.", "At another element's site that isn't called unsure, a coarser mesh of k-points may change the gradient by up to a quarter, or by 0.04 × 10²¹ V/m² where it is small.", "The remaining notes are on the crystal's structure and ground state.", "The magnetic order is undecided, since the lowest states are too close to rank with confidence."]}, "run_times": {"this_property": ["r²SCAN single point with electric field gradients, 2 runs (10 atoms, spin-polarised): 91 s (1,350 k-points) and 3.2 min (2,646 k-points) on 16 vCPUs (AMD EPYC).", "r²SCAN single point (10 atoms, 576 k-points, spin-polarised): 2.8 min on 4 vCPUs (AMD EPYC).", "Together these used 87 vCPU-minutes."]}}